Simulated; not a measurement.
{"formula": "Co14NiGe", "space_group": "Amm2", "property": "magnetic ground state among collinear orders", "method": {"name": "r²SCAN", "program": "dft", "known_error": "On metals of V to Ni other than oxides and halides in our tests, it told rightly whether a magnet has a net moment or is an antiferromagnet in 82 of 96, made strong magnets' net moments 14% too large on average, and gave moments to 13 of 22 that have no magnetic order. Its competing phases and elements may have used any of our builds. Put on one zero, their energies agreed within 0.13 meV per atom in nine of ten, but about one magnetic run in fifty ended in another state."}, "notes": ["The moments are spins alone, and a site's is that within a sphere whose radius is about 0.4 of its atom's shortest bond.", "A label such as Co1 counts that element's sites, in the structure's order.", "Moments that are too large can reverse the polarisation's sign, as they do in iron.", "r²SCAN puts the magnetic metals Cr, Fe and Co too low in energy beside many of their compounds, so one that has been made can seem unstable, most of all where that element is among its competing phases.", "In our tests r²SCAN made most magnetic metals' net moments too large, a few by over half. A weak moment can be several times too large, and even a large one may not be real."], "caution": "Some of these results are doubtful; see the notes after them.", "values": {"magnetic_order": "ferromagnetic", "kind_of_order_is_decided_in_this_method": true, "net_moment_μB_per_formula_unit": 24.86, "magnetisation_T": 1.67, "site_moments_μB": {"Co1": 1.88, "Co2": 1.93, "Co3": 1.83, "Co4": 1.95, "Co5": 1.94, "Co6": 1.73, "Co7": 1.85, "Ni": 0.57, "Ge": -0.03}, "spin_polarisation_at_fermi_level_percent": -53, "list_of_orders": [{"order": "parallel spins", "energy_meV_per_magnetic_atom": 0}, {"order": "spins opposed in none of the Co1–Co3 pairs at 2.44 Å, half of the Co4–Co6 pairs at 2.46 Å, none of the Co5–Co7 pairs at 2.47 Å and none of the Co3–Co4 pairs at 2.49 Å", "energy_meV_per_magnetic_atom": 57}, {"order": "spins opposed in none of the Co1–Co3 pairs at 2.44 Å, none of the Co4–Co6 pairs at 2.46 Å, all of the Co5–Co7 pairs at 2.47 Å and none of the Co3–Co4 pairs at 2.49 Å", "energy_meV_per_magnetic_atom": 124}]}, "structure": {"cell": {"a": 8.103, "b": 4.962, "c": 8.62}, "sites": [["Co", "2a", 0, 0, 0.0017], ["Co", "2a", 0, 0, 0.5], ["Co", "4c", 0.2432, 0, 0.1675], ["Co", "4c", 0.253, 0, 0.6682], ["Co", "4d", 0, 0.2494, 0.2506], ["Co", "4e", 0.5, 0.2484, 0.5827], ["Co", "8f", 0.2459, 0.2437, 0.9198], ["Ni", "2b", 0.5, 0, 0.8337], ["Ge", "2b", 0.5, 0, 0.3321]], "relaxed_in": "r²SCAN", "starting_structure": "a calculated one from the Alexandria database"}, "ground_state": {"method": "r²SCAN", "program": "dft", "energy_above_hull_meV_per_atom": 51}, "notes_on_the_results": {"notes": ["By their coarse meshes of k-points, the list's energies can be several meV off.", "The polarisation is averaged over about 0.1 eV, and is negative since it favours the minority spin.", "This is the lowest state found from 49 collinear starts. The list's distances and energies, per Co or Ni atom, are from rougher runs with fewer k-points, on the structure relaxed from parallel spins. With the two compared states relaxed and with the full k-points, the best other state lies 48 meV per Co or Ni atom higher. The list leaves out further states, from +127 up."]}}